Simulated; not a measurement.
{"formula": "CoNi2Ir", "space_group": "Cm", "property": "magnetocrystalline anisotropy and orbital moments", "method": {"name": "r²SCAN with spin–orbit coupling, in the projected form, by second variation, summed by tetrahedra, without the spins' canting", "program": "dft", "known_error": "On 20 ferromagnetic metals in our tests, given their measured structures and orders, it had the measured easy direction for 16 and the anisotropy constant within a factor of two for 10, but another order can reverse its sign. r²SCAN has no unique form for spins that can tilt. On 60 random magnets with small cells, in the DFT code but with smearing, older PAW data and coarser k-meshes, the spin–orbit part in its multicollinear form, which we trust less, differed from the projected form's by a median of 21%, and had the other sign for 6."}, "notes": ["The anisotropy field is 2K/M, the magnetic hardness is √(K/μ₀M²), and the bound on the energy product is for a coercivity as large as that field.", "With so heavy an element, second variation can be a third off a self-consistent result.", "The anisotropy is for 0 K, and includes the dipolar energy. We haven't tested the orbital moments against measurements.", "An element's sites are numbered as they come in the structure.", "The remaining notes are on the crystal's structure and ground state.", "r²SCAN puts the magnetic metals Cr, Fe and Co too low in energy beside many of their compounds, so one that has been made can seem unstable, most of all where that element is among its competing phases.", "r²SCAN can give a metal moments that are too large, or that the real one lacks, and can choose the wrong order."], "structure": {"cell": {"a": 8.398, "b": 2.576, "c": 4.405, "beta": 100.02}, "sites": [["Co", "2a", 0, 0, 0], ["Ni", "2a", 0.2524, 0, 0.7568], ["Ni", "2a", 0.5013, 0, 0.517], ["Ir", "2a", 0.7507, 0, 0.2577]], "relaxed_in": "r²SCAN", "starting_structure": "a calculated one from the Alexandria database"}, "values": {"anisotropy_constant_MJ_per_m3": 7.05, "anisotropy_energy_meV_per_magnetic_atom": 0.69, "easy_axis": "[0.20 0 1]", "hard_axis": "b", "direction_is_clear_of_the_k_point_error": true, "anisotropy_field_T": 18, "magnetic_hardness_parameter": 3.06, "bound_on_the_energy_product_kJ_per_m3": 188, "spin_magnetisation_T": 0.97, "orbital_moments_μB": {"spins along [0.20 0 1]": {"Co": 0.107, "Ni1": 0.053, "Ni2": 0.054, "Ir": 0.069}, "spins along [1 0 −0.42]": {"Co": 0.087, "Ni1": 0.031, "Ni2": 0.05, "Ir": 0.07}}}, "ground_state": {"method": "r²SCAN", "program": "dft", "energy_above_hull_meV_per_atom": 48, "magnetic_order": "ferromagnetic"}, "notes_on_the_results": {"notes": ["Spin–orbit coupling is added to the collinear state by second variation. In r²SCAN the spin moments within atomic spheres are Co 2.07, Ni1 0.68, Ni2 0.84, Ir 0.59 μB. The magnetic atoms are taken to be those of Co, Ni1 and Ni2.", "The easiest direction is [0.20 0 1]. Spins along [1 0 −0.42] cost 0.69 meV per magnetic atom more, and along b, the hardest, 1.23. The barrier between the first two is K = 7.05 MJ/m³, to within about 0.24 from the k-points and how they are summed.", "In meV per magnetic atom, the energy along [1 0 −0.42] less that along [0.20 0 1] is made of +0.64 from spin–orbit coupling in second variation with smearing, +0.05 from removing the smearing and +0.00 from the dipolar fields between the atoms (without a sample's shape). Half the change in each element's spin–orbit energy is Co +0.17, Ni +0.05, Ir +0.41. That splits what two elements cause together equally between them, and would add up to the first part if second order were exact.", "Orbital moments are means over a site's atoms, projected on orthogonalised (Löwdin) atomic orbitals, in second variation, and positive where parallel to the atom's spin.", "The dipolar part is summed over the spin density of the run without spin–orbit coupling. It leaves out each atom's field on itself, taking an atom to be all the points that lie nearest to it.", "In its projected form, r²SCAN sees the spin density only along the direction that is being tested, so a tilt of the spins away from that direction has no exchange field. Symmetry lets the spins cant when they lie along some of these directions. The projected form leaves out the energy of that canting, which can exceed the whole anisotropy, and reverse its sign.", "The finest k-mesh has 26,244 points. The directions' energies are summed on it by tetrahedra, which have no smearing but converge more slowly with the k-mesh. The density, the spin and orbital moments and the elements' shares have a Gaussian smearing of 0.1 eV. The PAW data and the cutoff, of 627 eV, are the defaults of the DFT code."]}, "run_times": {"this_property": ["r²SCAN single point (4 atoms, 972 k-points, spin-polarised): 2.6 min on 4 vCPUs (Intel Xeon).", "NumPy and SciPy, dipolar sum over the spin density: 4 s on 4 vCPUs (Intel Xeon).", "r²SCAN single point with force-theorem magnetic anisotropy, continued from the converged state, 2 runs (4 atoms, 972 k-points, spin-polarised): 19 min (7,776-point k-mesh for the non-self-consistent bands) and 42 min (26,244-point k-mesh for the non-self-consistent bands) on 4 vCPUs (Intel Xeon).", "Together these used 4.2 vCPU-hours."]}}